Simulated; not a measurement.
{"formula": "Mg2ZnAl", "space_group": "Pmmm", "property": "Bader charges", "method": {"name": "r²SCAN, with Bader's analysis of the density", "program": "our DFT code", "known_error": "In our tests on over 100 crystals, our DFT code's and VASP's mean charges of an element differed by 0.01 e in the median, and by about 0.3 e at most, in perchlorates, where our DFT code's match a calculation with all the electrons."}, "notes": ["A Bader charge is not an oxidation state: in a salt it's usually smaller, and in an alloy it also counts how the atoms share the space.", "Our own script averages the atoms' charges, and gives any maximum of the density on a bond between two like atoms of a non-metal or metalloid to those atoms.", "Electrons between the atoms, as in an electride, count as an atom's unless the density has a maximum there."], "caution": "The crystal's structure or ground state is in some doubt; see the notes after the results.", "values": {"mean_charges_e": {"Mg": 1.49, "Zn": -1.53, "Al": -1.45}, "mean_basin_volumes_Å3": {"Mg": 6.8, "Zn": 28.7, "Al": 30.5}}, "structure": {"cell": {"a": 2.983, "b": 4.128, "c": 5.91}, "sites": [["Mg", "2q", 0, 0, 0.246], ["Zn", "1f", 0.5, 0.5, 0], ["Al", "1h", 0.5, 0.5, 0.5]], "relaxed_in": "r²SCAN", "starting_structure": "a calculated one from the Alexandria database"}, "ground_state": {"method": "r²SCAN", "program": "our DFT code", "energy_above_hull_meV_per_atom": 66, "magnetic_order": "none"}, "notes_on_the_results": {"notes": ["The remaining notes are on the crystal's structure and ground state.", "The crystal's relaxation began in space group P2/m with 4 atoms in the primitive cell, and ended within 0.03 Å of the higher symmetry of space group Pmmm.", "Another structure of this formula, one from Alexandria in space group Pm, lies 20 meV per atom below the crystal."]}, "run_times": {"this_property": ["Our DFT code, r²SCAN single point with Bader charges (4 atoms, 2,816 k-points): 17 s on 4 vCPUs (Intel Xeon)."]}}